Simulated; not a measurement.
{"formula": "PbO", "space_group": "Pbcm", "property": "surface energy and band edges", "of": {"face": "(1 0 0)", "termination": "Pb, with O at 0.57 Å beneath it as cut"}, "method": {"name": "r²SCAN+rVV10 on a slab, with HSE06 for the band edges that are marked so", "program": "dft", "known_error": "In our tests on ten faces, ionisation energies were on average 0.4 eV off in HSE06 and 0.8 in r²SCAN, and up to 1.1 and 1.7 too low (MgO), and seven faces' affinities 0.3 and 0.4 eV off on average, and up to 0.9 and 1.2; the surface energy is untested."}, "notes": ["Layers, chains or molecules can stay where the learned potential left them, with forces under the limit, so the outer atoms' moves are unsure.", "The cut breaks no bond between nearest neighbours.", "The slab is bare and stoichiometric. A learned potential (PET-OMat) chose its cut and starting positions, from which r²SCAN+rVV10 relaxed it, with its middle held. A reconstruction may have been missed.", "The remaining notes are on the crystal's structure and ground state.", "The gap in r²SCAN+rVV10 is typically 20 to 30% too narrow, by our tests.", "With spin–orbit coupling a gap in r²SCAN+rVV10 is usually too narrow, so it needn't be nearer the real one than the gap without."], "values": {"surface_energy_J_per_m2": 0.19, "cleavage_energy_meV_per_A2": 24.2, "ionisation_energy_eV": 4.98, "electron_affinity_eV": 2.55, "ionisation_energy_hse06_eV": 5.27, "electron_affinity_hse06_eV": 2.31, "gap_at_face_eV": 2.43, "tensile_surface_stress_averaged_over_directions_N_per_m": 0.0, "outer_atoms_move_out_from_slab_middle_A": {"Pb": 0.02}}, "structure": {"cell": {"a": 5.93, "b": 5.509, "c": 4.706}, "sites": [["Pb", "4d", 0.2298, 0.0109, 0.25], ["O", "4d", 0.1329, 0.407, 0.25]], "relaxed_in": "r²SCAN+rVV10", "starting_structure": "a measured one from the Crystallography Open Database", "slab": {"atoms": 32, "thickness_A": 23.7, "surface_cell": {"a": 4.71, "b": 5.51, "gamma": 90.0}}}, "ground_state": {"method": "r²SCAN+rVV10", "program": "dft", "energy_above_hull_meV_per_atom": 0, "magnetic_order": "none"}, "notes_on_the_results": {"notes": ["The values leave out spin–orbit coupling, which takes the crystal's gap from 2.43 to 2.31 eV, and can move both band edges."]}, "run_times": {"this_property": ["The learned potential PET-OMat, first guess at the structure, which DFT may not use (8 atoms): 7 s on 4 vCPUs (AMD EPYC).", "The learned potential PET-OMat, screening and relaxations of candidate slabs, 2 runs (at most 128 atoms): 87 s (1 face) and 2.8 min (13 faces) on 16 vCPUs (AMD EPYC).", "r²SCAN+rVV10 relaxation in a fixed cell, 4 runs (cell with vacuum): from 8 s (24 atoms, 12 k-points, 4 steps) to 23 s (56 atoms, 6 k-points, 4 steps) on 16 vCPUs (AMD EPYC), summing to 58 s.", "r²SCAN+rVV10 single point, 4 runs: from 7 s (8 atoms, 100 k-points) to 16 s (24 atoms, 20 k-points, cell with vacuum) on 4 vCPUs (AMD EPYC), summing to 45 s.", "r²SCAN+rVV10 single point, 4 runs (cell with vacuum): from 12 s (32 atoms, 20 k-points) to 25 s (56 atoms, 8 k-points) on 16 vCPUs (AMD EPYC), summing to 66 s.", "r²SCAN+rVV10 single point with band energies, 2 runs (cell with vacuum): 24 s (32 atoms, 20 k-points, bands at 28 k-points) and 60 s (56 atoms, 8 k-points, bands at 22 k-points) on 16 vCPUs (AMD EPYC).", "r²SCAN+rVV10 single point with band energies, 2 runs (8 atoms, bands at 1 k-point): 4 s (54 k-points) and 5 s (64 k-points) on 4 vCPUs (AMD EPYC).", "HSE06 single point with band energies (8 atoms, 64 k-points, bands at 5 k-points): 12 s on 16 vCPUs (AMD EPYC).", "HSE06 single point, 2 runs (cell with vacuum): 85 s (24 atoms, 9 k-points) and 17 min (40 atoms, 6 k-points) on 16 vCPUs (AMD EPYC).", "Together these used 7.2 vCPU-hours.", "These runs were for 2 cuts of its faces together."]}}